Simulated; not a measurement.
{"formula": "La6RuRh2Ir", "space_group": "R3", "property": "relaxed structure and formation energy", "method": {"name": "r²SCAN", "program": "our DFT code", "known_error": "On alloys and other crystals with few anions or none in our tests, it missed measured formation enthalpies by 0.05 eV per atom and volumes by 1.5% on average. Its competing phases and elements may have used any of our builds. Put on one zero, their energies agreed within 0.13 meV per atom in nine of ten, but about one magnetic run in fifty ended in another state."}, "notes": ["A learned potential took the relaxation's first steps, and DFT finished it. No distortion of lower symmetry was looked for, except any that an order of spins or orbitals brings, so the crystal may be unstable against one.", "The values with spin–orbit coupling rest on a further run, with no atom moved. All the others leave it out. In our tests on six compounds, our DFT code and VASP differed by 0.01 eV per atom on average in the coupling's effect on the formation energy.", "The hull is built from a list of measured and predicted phases of these elements, in the same method. Most of those were relaxed by a learned potential and then loosely by DFT, which in a few left the potential's cell as it was.", "In our tests the cohesive energies of 22 transition metals missed by 0.4 eV per atom on average, and a compound carries its elements' errors in proportion.", "The states at the Fermi level are averaged over about 0.1 eV.", "A label such as La1 counts that element's sites, in the structure's order.", "The formation energy is relative to double hcp La, hcp Ru, fcc Rh and fcc Ir.", "Our list of phases has no other structure of this formula, so none was compared."], "values": {"formation_energy_eV_per_atom": -0.585, "energy_above_hull_meV_per_atom": 41, "cohesive_energy_eV_per_atom": 5.37, "band_gap_eV": 0.0, "states_at_fermi_level_per_eV_per_atom": 0.49, "unenhanced_sommerfeld_coefficient_mJ_per_K2_per_mol_of_atoms": 1.15, "density_g_per_cm3": 7.54, "volume_Å3_per_atom": 29.35, "magnetic_order": "none", "formation_energy_with_spin_orbit_eV_per_atom": -0.573, "band_gap_with_spin_orbit_eV": 0.0, "states_at_fermi_level_with_spin_orbit_per_eV_per_atom": 0.49, "dimensions_of_bonding": 3, "is_polar": true, "nearest_neighbours_Å": {"La–Ru": 2.83, "La–Rh": 2.87, "La–Ir": 2.9}, "neighbours": {"La1": "1 Ru at 2.83 Å, 2 Rh at 2.87 and 2.95 Å, 1 Ir at 2.93 Å and 12 La at 4.02 to 4.19 Å", "La2": "2 Rh at 2.87 and 2.95 Å, 1 Ir at 2.90 Å, 1 Ru at 2.92 Å and 12 La at 4.02 to 4.19 Å", "Ru": "6 La (3 at 2.83 and 3 at 2.92 Å) and 1 Rh at 3.15 Å", "Rh1": "6 La (3 at 2.87 and 3 at 2.95 Å) and 1 Ru at 3.15 Å", "Rh2": "6 La (3 at 2.87 and 3 at 2.95 Å) and 1 Ir at 3.18 Å", "Ir": "6 La (3 at 2.90 and 3 at 2.93 Å) and 1 Rh at 3.18 Å"}, "lowest_mixture_of_other_formulas": [{"formula": "LaRh", "space_group": "P6_3/mmc", "share_of_atoms": 0.4, "formation_energy_eV_per_atom": -0.812, "structure_is_from": "Alexandria"}, {"formula": "La2Ir", "space_group": "Pnma", "share_of_atoms": 0.3, "formation_energy_eV_per_atom": -0.685, "structure_is_from": "Alexandria"}, {"formula": "La2Ru", "space_group": "Pnma", "share_of_atoms": 0.3, "formation_energy_eV_per_atom": -0.319, "structure_is_from": "OQMD"}], "energy_above_that_mixture_meV_per_atom": 41}, "structure": {"cell": {"a": 7.193, "c": 19.648}, "sites": [["La", "9b", 0.0039, 0.669, 0], ["La", "9b", 0.0037, 0.3384, 0.1657], ["Ru", "3a", 0, 0, 0.4118], ["Rh", "3a", 0, 0, 0.2512], ["Rh", "3a", 0, 0, 0.7526], ["Ir", "3a", 0, 0, 0.9142]], "relaxed_in": "r²SCAN", "before_relaxation": {"source": "a calculated one from the Alexandria database", "space_group": "R3", "cell": {"a": 7.205, "c": 19.696}, "sites": [["La", "9b", 0.0004, 0.669, 0], ["La", "9b", 0.0066, 0.3384, 0.1658], ["Ru", "3a", 0, 0, 0.4125], ["Rh", "3a", 0, 0, 0.2521], ["Rh", "3a", 0, 0, 0.7528], ["Ir", "3a", 0, 0, 0.9135]]}}, "notes_on_the_results": {"notes": ["No lower state came from starting with parallel spins."]}, "run_times": {"relaxation_and_ground_state": ["The learned potential PET-MAD, first guess at the structure, which DFT may not use (10 atoms): 14 s on 4 vCPUs (AMD EPYC).", "Our DFT code, r²SCAN single point, 4 runs (10 atoms): from 19 s (5×5×5 k-mesh, light settings) to 51 s (5×5×5 k-mesh, spin-polarised, light settings) on 4 vCPUs (AMD EPYC), summing to 2.5 min.", "Our DFT code, r²SCAN single point (10 atoms, 7×7×7 k-mesh): 16 s on 16 vCPUs (AMD EPYC).", "Our DFT code, r²SCAN relaxation (10 atoms, 162 k-points, 5 steps): 23 s on 16 vCPUs (AMD EPYC).", "Our DFT code, r²SCAN single point with band energies (10 atoms, 196 k-points, bands at 145 k-points): 26 s on 16 vCPUs (AMD EPYC).", "Our DFT code, r²SCAN single point with density of states (10 atoms, 4×4×4 k-mesh, 8×8×8 k-mesh for the density of states): 16 s on 16 vCPUs (AMD EPYC).", "Our DFT code, r²SCAN+SOC single point with density of states (10 atoms, 4×4×4 k-mesh, 8×8×8 k-mesh for the density of states): 56 s on 16 vCPUs (AMD EPYC).", "Together these used 48 vCPU-minutes."]}}